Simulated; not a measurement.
{"formula": "Ag6InAl", "space_group": "P4/mmm", "property": "relaxed structure and formation energy", "method": {"name": "r²SCAN", "program": "dft", "known_error": "On alloys and other crystals with few anions or none in our tests, it missed measured formation enthalpies by 0.05 eV per atom and volumes by 1.5% on average. Its competing phases and elements may have used any of our builds. Put on one zero, their energies agreed within 0.13 meV per atom in nine of ten, but about one magnetic run in fifty ended in another state."}, "notes": ["A learned potential took the relaxation's first steps, and DFT finished it. No distortion of lower symmetry was looked for, except any that an order of spins or orbitals brings, so the crystal may be unstable against one.", "The hull is built from a list of measured and predicted phases of these elements, in the same method. Most of those were relaxed by a learned potential and then loosely by DFT, which in a few left the potential's cell as it was.", "In our tests the cohesive energies of 22 transition metals missed by 0.4 eV per atom on average, and a compound carries its elements' errors in proportion.", "The states at the Fermi level are averaged over about 0.1 eV.", "A label such as Ag1 counts that element's sites, in the structure's order.", "The formation energy is relative to fcc Ag, tetragonal In and fcc Al.", "Our list of phases has no other structure of this formula, so none was compared."], "structure": {"cell": {"a": 4.173, "c": 8.035}, "sites": [["Ag", "1a", 0, 0, 0], ["Ag", "1b", 0, 0, 0.5], ["Ag", "4i", 0, 0.5, 0.2606], ["In", "1c", 0.5, 0.5, 0], ["Al", "1d", 0.5, 0.5, 0.5]], "relaxed_in": "r²SCAN", "before_relaxation": {"source": "a calculated one from the Alexandria database", "space_group": "P4/mmm", "cell": {"a": 4.165, "c": 8.322}, "sites": [["Ag", "1a", 0, 0, 0], ["Ag", "1b", 0, 0, 0.5], ["Ag", "4i", 0, 0.5, 0.2609], ["In", "1c", 0.5, 0.5, 0], ["Al", "1d", 0.5, 0.5, 0.5]]}}, "values": {"formation_energy_eV_per_atom": -0.027, "energy_above_hull_meV_per_atom": 33, "cohesive_energy_eV_per_atom": 2.93, "band_gap_eV": 0.0, "states_at_fermi_level_per_eV_per_atom": 0.28, "unenhanced_sommerfeld_coefficient_mJ_per_K2_per_mol_of_atoms": 0.65, "density_g_per_cm3": 9.36, "volume_Å3_per_atom": 17.49, "magnetic_order": "none", "dimensions_of_bonding": 3, "is_polar": false, "nearest_neighbours_Å": {"Ag–Ag": 2.84, "Ag–Al": 2.84, "Ag–In": 2.95}, "neighbours": {"Ag1": "4 In at 2.95 Å and 8 Ag at 2.96 Å [cuboctahedron]", "Ag2": "8 Ag at 2.84 Å and 4 Al at 2.95 Å [cuboctahedron]", "Ag3": "8 Ag (2 at 2.84, 4 at 2.95 and 2 at 2.96 Å), 2 Al at 2.84 Å and 2 In at 2.96 Å [cuboctahedron]", "In": "12 Ag (4 at 2.95 and 8 at 2.96 Å) [cuboctahedron]", "Al": "12 Ag (8 at 2.84 and 4 at 2.95 Å) [cuboctahedron]"}, "lowest_mixture_of_other_formulas": [{"formula": "Ag4Al", "space_group": "P2_13", "share_of_atoms": 0.625, "formation_energy_eV_per_atom": -0.062, "structure_is_by_analogy": true}, {"formula": "Ag3In", "space_group": "Pmmn", "share_of_atoms": 0.3, "formation_energy_eV_per_atom": -0.054, "structure_is_by_analogy": true}, {"formula": "AgIn2", "space_group": "Fm-3m", "share_of_atoms": 0.075, "formation_energy_eV_per_atom": -0.066, "structure_is_by_analogy": true}], "energy_above_that_mixture_meV_per_atom": 33}, "notes_on_the_results": {"notes": ["The AgIn₂ in the mixture lies 19 meV per atom below a measured form, which is in space group I4/mcm (COD 1509415).", "The relaxed crystal is itself among the listed phases, one from Alexandria.", "No lower state came from starting with parallel spins."]}, "run_times": {"relaxation_and_ground_state": ["The learned potential PET-MAD, first guess at the structure, which DFT may not use (8 atoms): 11 s on 4 vCPUs (Intel Xeon).", "r²SCAN single point, 5 runs (8 atoms): from 6 s (216 k-points, light settings) to 12 s (216 k-points, spin-polarised, light settings) on 4 vCPUs (AMD EPYC), summing to 47 s.", "r²SCAN relaxation (8 atoms, 294 k-points, 6 steps): 18 s on 4 vCPUs (AMD EPYC).", "r²SCAN relaxation (8 atoms, 576 k-points, 8 steps): 15 s on 16 vCPUs (AMD EPYC).", "r²SCAN single point with band energies (8 atoms, 300 k-points, bands at 160 k-points): 16 s on 4 vCPUs (AMD EPYC).", "Together these used 10 vCPU-minutes."]}}